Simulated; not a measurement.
{"formula": "BaPb2Sn3Se6", "space_group": "C2/m", "property": "Mössbauer parameters", "of": {"nucleus": "119Sn"}, "method": {"name": "r²SCAN+rVV10", "program": "dft", "known_error": "In our tests its isomer shifts missed 27 measured ones by 0.12 mm/s on average, and its splittings were typically a quarter off, and too large for tin(II)."}, "notes": ["The parameters are for atoms at rest. Velocities are for the γ ray of 23.87 keV. The splitting has the sign of eQVzz, for the excited level's tabulated quadrupole moment Q of −132 mb (Stone, IAEA, INDC(NDS)-0833, 2021). A site's number counts its element's sites in the structure's order.", "The isomer shift is against CaSnO₃ or SnO₂, from the density at the nucleus by a straight line that is fitted to the measured shifts of 27 sites. How well it ranks similar crystals hasn't been tested.", "Spin–orbit coupling is left out, which can move the gradients at and beside Pb and Sn. In our tests it moved some heavy elements' by next to nothing, and Bi's in Bi₂Se₃ by over half.", "The remaining notes are on the crystal's structure and ground state.", "Without spin–orbit coupling, the gap in r²SCAN+rVV10 of a compound of Pb, Bi or Po can be far wider than the real one, as it is in PbTe and Bi₂Te₃.", "With spin–orbit coupling a gap in r²SCAN+rVV10 is usually too narrow, so it needn't be nearer the real one than the gap without."], "structure": {"cell": {"a": 18.909, "b": 4.342, "c": 8.782, "beta": 102.06}, "sites": [["Ba", "2a", 0, 0, 0], ["Pb", "4i", 0.3329, 0, 0.666], ["Sn", "2c", 0, 0, 0.5], ["Sn", "4i", 0.3308, 0, 0.1757], ["Se", "4i", 0.1648, 0, 0.6001], ["Se", "4i", 0.1751, 0, 0.0989], ["Se", "4i", 0.4957, 0, 0.7329]], "relaxed_in": "r²SCAN+rVV10", "starting_structure": "a calculated one from the Alexandria database"}, "values": {"sites": {"Sn1": {"isomer_shift_mm_per_s": 3.96, "quadrupole_splitting_mm_per_s": -0.12, "Vzz_1e21_V_per_m2": 1.36, "asymmetry": 0.65, "Vzz_axis": "along a"}, "Sn2": {"isomer_shift_mm_per_s": 3.74, "quadrupole_splitting_mm_per_s": 0.17, "Vzz_1e21_V_per_m2": -2.07, "asymmetry": 0.23, "Vzz_axis": "at 37° to its shortest bond (to Se)"}}, "mean_isomer_shift_mm_per_s": 3.81}, "ground_state": {"method": "r²SCAN+rVV10", "program": "dft", "energy_above_hull_meV_per_atom": 61, "magnetic_order": "none"}, "notes_on_the_results": {"notes": ["By Löwdin's projections, Sn1's valence shell holds 1.92 s and 1.65 p electrons, of which the p orbital along the axis of Vzz holds 0.54 electrons, and the two across it 0.55 each on average; Sn2's valence shell holds 1.89 s and 1.69 p electrons, of which the p orbital along the axis of Vzz holds 0.58 electrons, and the two across it 0.56 each on average. These counts move charge from anions to cations, so they compare only between sites with like neighbours, and to about 0.03 electron. In our tests an imbalance of under 0.2 electron followed the gradient poorly. In a few test crystals an s electron was worth about +3.6 mm/s of shift, and a p electron −0.4."]}, "run_times": {"this_property": ["r²SCAN+rVV10 single point with electric field gradients (12 atoms, 120 k-points): 13 s on 16 vCPUs (Intel Xeon).", "r²SCAN+rVV10 single point (12 atoms, 120 k-points): 34 s on 16 vCPUs (Intel Xeon).", "Together these used 13 vCPU-minutes."]}}